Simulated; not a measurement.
{"formula": "Ga2AlSb3", "space_group": "I-4m2", "property": "point defect", "of": {"defect": "Ga vacancy"}, "method": {"name": "r²SCAN+rVV10 supercell at one k-point, searched from several starting structures in PBEsol, corrected for its size, and set against HSE06's band edges", "program": "VASP 6.6.1, with our DFT code for the band edges and the permittivity, and pydefect 0.10.1 for the correction", "known_error": "This sort of defect wasn't checked systematically, but donors' levels deeper than 0.1 eV were 0.4 eV from measured ones on average, and anion vacancies' 0.6 eV; formation energies were 0.5 eV off for Schottky and Frenkel pairs, nearly all in halides, and a like calculation of neutral oxygen vacancies was 0.8 eV off."}, "notes": ["Charges from +1 to −3 were calculated, in a supercell of 54 atoms whose images lie 13.0 Å apart. There, at one mean-value k-point, away from Γ, VASP relaxed 24 defect structures with PBEsol, and then, with r²SCAN+rVV10, the best at each charge that the defect held. A relaxation stops, often at its first step in the second functional, once it is predicted to gain under 4 meV more in the first or 8 meV in the second, and that gain is counted. One that runs out of steps may have up to 50 meV left. The size correction (after Kumagai and Oba) uses a static permittivity of 14.3 to 14.4 by axis.", "At a charge of −1 or above, the vacancy's holes can bond the anions around it in many ways. So further starting structures brought those anions together, or moved one towards the empty site. The most promising new structures, if any, were also relaxed in r²SCAN+rVV10, and count where it finds them clearly lower. A still lower one isn't ruled out.", "Only the nearest neighbours are listed, so longer bonds may be left out.", "The remaining notes are on the crystal's structure and ground state.", "Without spin–orbit coupling, a narrow gap in r²SCAN+rVV10 of a compound of Sb, Te, Hg or Tl can be too wide as well as too narrow.", "With spin–orbit coupling a gap in r²SCAN+rVV10 is usually too narrow, so it needn't be nearer the real one than the gap without."], "caution": "Some of these results are doubtful; see the notes after them.", "values": {"host_band_gap_eV": 1.18, "stable_charges": [0, -1, -2, -3], "transition_levels": [{"charges": "0/-1", "above_valence_band_eV": 0.02, "below_conduction_band_eV": 1.16, "kind": "shallow acceptor"}, {"charges": "-1/-2", "above_valence_band_eV": 0.39, "below_conduction_band_eV": 0.79}, {"charges": "-2/-3", "above_valence_band_eV": 0.67, "below_conduction_band_eV": 0.51}], "formation_energy_with_fermi_level_at_valence_band_top_eV": {"+1": 2.69, "0": 2.4, "-1": 2.41, "-2": 2.81, "-3": 3.48}, "formation_energy_with_fermi_level_in_mid_gap_eV": 1.63, "growth_for_these_energies": {"favours_the_defect": "most", "chemical_potentials_from_elements_at_0_K_eV": {"Ga": -0.41}, "in_equilibrium_with": ["elemental Sb", "solid GaSb from the Materials Project"]}, "opposite_growth": {"chemical_potentials_from_elements_at_0_K_eV": {"Ga": 0.0}, "in_equilibrium_with": ["elemental Ga"], "adds_to_formation_energy_eV": 0.41}, "unpaired_electrons": {"-1": 0, "-2": 1, "-3": 0}}, "structure": {"cell": {"a": 4.329, "c": 18.37}, "sites": [["Ga", "4e", 0, 0, 0.3328], ["Al", "2a", 0, 0, 0], ["Sb", "2c", 0, 0.5, 0.25], ["Sb", "4f", 0, 0.5, 0.584]], "relaxed_in": "r²SCAN+rVV10", "starting_structure": "a guess, made by putting other elements into another crystal's structure, and relaxing or resizing it with learned potentials"}, "ground_state": {"method": "r²SCAN+rVV10", "program": "our DFT code", "energy_above_hull_meV_per_atom": 3, "magnetic_order": "none"}, "notes_on_the_results": {"notes": ["Aligned by the mean electrostatic potential, HSE06's valence-band top lies 0.16 eV below r²SCAN+rVV10's, and its conduction-band bottom 0.19 eV above r²SCAN+rVV10's, whose gap is 0.83 eV with the supercell's settings. These values leave out spin–orbit coupling, which narrows the ground state's gap by 0.21 eV. Unless it is said below, a deep level stays put while those edges move, so its depth changes by that edge's shift.", "The level (0/−1) is shallow: no deeper state of its hole was found by a search that began in PBEsol, and a hydrogen-like model with a calculated band mass of 0.27 free-electron masses binds it by roughly 0.018 eV. No positive state was found to be stable in the gap (though the crossing (+1/−1) lies only 0.14 eV inside the valence band). At a charge of −1 and −2 the hole has a wide orbital made of the band's own states, so that hole's energy is counted from the valence-band top, and moves with it from r²SCAN to HSE06.", "At a charge of −3, its 4 nearest Sb (at first 2.65 Å away) move by 0.2 to 0.5 Å inwards. At a charge of −2, with one unpaired electron and 48% of the atoms' spin on three Sb, its 4 nearest Sb (at first 2.65 Å away) move by 0.2 to 0.5 Å inwards. At a charge of −1, its 4 nearest Sb (at first 2.65 Å away) move by 0.1 to 0.5 Å inwards.", "At a charge of +1 it or the atoms near it can rearrange, but the best such structure that was found misses being stable by 0.29 eV where it comes nearest: one Sb atom nearby moves 1.6 Å towards the site, and then has 1 Ga at 2.83 Å and 3 Sb at 2.93 to 3.37 Å.", "These energies put the crystal 3 meV per atom above its competing phases of other formulas, which is within the functional's error, so it is taken as level with them, which narrows the chemical potentials' range or fixes them.", "The following capture's numbers are only for information, and aren't settled, since a carrier has a wide orbital, which so small a cell confines. At a charge of −3 the defect can capture a hole from the valence-band top, which frees 0.67 eV. The atoms then move, by 1.8 amu^½ Å in mass-weighted distance, and give 0.07 eV to phonons, so the emission peaks at 0.61 eV. They relax too little within the cell for the phonons' energy to be told from noise, but by a classical estimate the band is 0.14 eV wide at half its height at 300 K. As it came, that energy is 23 meV, for a Huang–Rhys factor of 2.8, which is only for information. The two states' parabolas cross 1.4 eV up, which is the classical barrier to capture without light. Any error in HSE06's gap passes into these energies.", "With the Fermi level less than 0.02 eV below the conduction-band bottom its energy is below zero, so it would form until it had pushed the Fermi level back."]}, "run_times": {"this_property": ["Our DFT code, r²SCAN single point, 2 runs (6 atoms): 6 s (64 k-points) and 9 s (243 k-points) on 4 vCPUs (AMD EPYC).", "Our DFT code, r²SCAN single point with band energies, 3 runs (6 atoms, 147 k-points): from 7 s (bands at 4 k-points) to 14 s (bands at 92 k-points) on 4 vCPUs (AMD EPYC), summing to 29 s.", "Our DFT code, HSE06 single point with band energies (6 atoms, 147 k-points, bands at 3 k-points): 72 s on 16 vCPUs (AMD EPYC).", "Our DFT code, r²SCAN DFPT Γ-point phonons, permittivity and Born charges with their ground state (6 atoms, 147 k-points, 1,176-point k-mesh for the density and further k-points of its own for the field's response): 53 s on 16 vCPUs (AMD EPYC).", "pydefect, finite-size charge corrections, 29 runs: 2 to 3 s each on 4 vCPUs, summing to 59 s.", "Its runs, timed or not, include those on the perfect crystal, and any on an element, but not those behind its hull of competing phases."]}}